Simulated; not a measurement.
{"formula": "CuMgScTe3", "space_group": "P2_1/m", "property": "relaxed structure and formation energy", "method": {"name": "r²SCAN+rVV10", "program": "dft"}, "notes": ["A learned potential took the relaxation's first steps, and DFT finished it. No distortion of lower symmetry was looked for, except any that an order of spins or orbitals brings, so the crystal may be unstable against one.", "The values with spin–orbit coupling rest on a further run, with no atom moved. All the others leave it out.", "The hull is built from a list of measured and predicted phases of these elements, in the same method. Most of those were relaxed by a learned potential and then loosely by DFT, which in a few left the potential's cell as it was.", "In our tests the cohesive energies of 22 transition metals missed by 0.4 eV per atom on average, and a compound carries its elements' errors in proportion.", "A label such as Te1 counts that element's sites, in the structure's order.", "Our list of phases has no other structure of this formula, so none was compared.", "r²SCAN+rVV10 puts Cu's and Ag's filled d levels too high, so such a compound's gap is typically 0.6 to 1.1 eV too narrow, and can close.", "With spin–orbit coupling a gap in r²SCAN+rVV10 is usually too narrow, so it needn't be nearer the real one than the gap without."], "caution": "Some of these results are doubtful; see the notes after them.", "values": {"formation_energy_eV_per_atom": -0.882, "energy_above_hull_meV_per_atom": 78, "cohesive_energy_eV_per_atom": 3.83, "band_gap_eV": 0.5, "gap_is_direct": true, "least_direct_gap_eV": 0.5, "density_g_per_cm3": 5.67, "volume_Å3_per_atom": 25.17, "magnetic_order": "none", "formation_energy_with_spin_orbit_eV_per_atom": -0.873, "band_gap_with_spin_orbit_eV": 0.4, "least_direct_gap_with_spin_orbit_eV": 0.46, "dimensions_of_bonding": 3, "is_polar": false, "nearest_neighbours_Å": {"Cu–Cu": 2.61, "Cu–Te": 2.61, "Sc–Te": 2.88, "Mg–Te": 2.99}, "neighbours": {"Cu": "2 Cu at 2.61 Å, 4 Te (1 at 2.61, 2 at 2.66 and 1 at 2.70 Å) and 1 Mg at 3.15 Å [CuTe₄, with angles of 97, 98, 109 and 122°]", "Mg": "6 Te (2 at 2.99, 2 at 3.02 and 2 at 3.07 Å) and 1 Cu at 3.15 Å [MgTe₆ trigonal prism]", "Sc": "6 Te at 2.88 to 3.02 Å [ScTe₆ octahedron, angles 85 to 96°]", "Te1": "1 Cu at 2.61 Å, 2 Sc at 2.88 Å and 2 Mg at 3.02 Å", "Te2": "3 Sc (2 at 2.92 and 1 at 3.02 Å) and 2 Mg at 3.07 Å", "Te3": "3 Cu (2 at 2.66 and 1 at 2.70 Å), 1 Sc at 2.89 Å and 2 Mg at 2.99 Å"}, "shortest_distances_of_other_pairs_Å": {"Cu–Sc": 3.45}, "lowest_mixture_of_other_formulas": [{"formula": "Sc2Te3", "space_group": "Fddd", "share_of_atoms": 0.417, "formation_energy_eV_per_atom": -1.442, "structure_is_from": "the Materials Project"}, {"formula": "MgTe", "space_group": "P6_3mc", "share_of_atoms": 0.333, "formation_energy_eV_per_atom": -1.029, "structure_is_from": "the Materials Project"}, {"formula": "Cu7Te4", "space_group": "P-3m1", "share_of_atoms": 0.229, "formation_energy_eV_per_atom": -0.071, "structure_is_from": "OQMD"}, {"formula": "Cu", "share_of_atoms": 0.021}], "energy_above_that_mixture_meV_per_atom": 78}, "structure": {"cell": {"a": 7.963, "b": 4.016, "c": 9.65, "beta": 101.85}, "sites": [["Cu", "2e", 0.0738, 0.25, 0.0751], ["Mg", "2e", 0.1995, 0.25, 0.7858], ["Sc", "2e", 0.6761, 0.25, 0.6742], ["Te", "2e", 0.07, 0.25, 0.3452], ["Te", "2e", 0.5953, 0.25, 0.3545], ["Te", "2e", 0.7303, 0.25, 0.9798]], "relaxed_in": "r²SCAN+rVV10", "before_relaxation": {"source": "a calculated one from the Open Quantum Materials Database", "space_group": "P2_1/m", "cell": {"a": 7.99, "b": 4.036, "c": 9.717, "beta": 102}, "sites": [["Cu", "2e", 0.0759, 0.25, 0.0783], ["Mg", "2e", 0.207, 0.25, 0.7839], ["Sc", "2e", 0.6814, 0.25, 0.6774], ["Te", "2e", 0.0662, 0.25, 0.3473], ["Te", "2e", 0.5929, 0.25, 0.3571], ["Te", "2e", 0.7275, 0.25, 0.9812]]}}, "notes_on_the_results": {"notes": ["With a gap as narrow as this crystal's, r²SCAN+rVV10 can put the wrong valley lowest, as it does in Ge.", "In a separate calculation of its elastic constants at 0 K, a strain lowered the structure's energy, so it came out mechanically unstable. These values are for it undistorted.", "Through its 4 Te, Cu shares edges with 2 Cu, 3 Mg and 2 Sc, and corners with 2 Cu (Cu–Te–Cu 98°), 2 Mg and 1 Sc. Through its 6 Te, Mg shares faces with 2 Mg, edges with 3 Cu and 2 Sc, and corners with 2 Cu and 8 Sc. Through its 6 Te, Sc shares edges with 2 Cu, 2 Mg and 4 Sc, and corners with 1 Cu and 8 Mg.", "The formation energy is relative to fcc Cu, hcp Mg, hcp Sc (ferromagnetic in r²SCAN+rVV10, unlike the real metal; the moments lower that metal by about 40 meV per Sc atom) and trigonal Te.", "No moments survive from a start with parallel spins.", "The band gap is direct, at the zone-boundary point k = (0, 0, 0.5). The valence bands are as high at Γ, to within 0.01 eV. Here k is in the reciprocal axes of the conventional cell."], "on_the_method": {"known_error": "On compounds with a large volume per atom in our tests, it missed measured formation enthalpies by 0.06 eV per atom and volumes by 1.7% on average. Its competing phases and elements may have used any of our builds. Put on one zero, their energies agreed within 0.13 meV per atom in nine of ten, but about one magnetic run in fifty ended in another state."}}, "run_times": {"relaxation_and_ground_state": ["The learned potential PET-MAD, first guess at the structure, which DFT may not use (12 atoms): 12 s on 4 vCPUs (AMD EPYC).", "r²SCAN+rVV10 single point, 2 runs (12 atoms): 13 s (48 k-points) and 17 s (30 k-points, spin-polarised) on 4 vCPUs.", "r²SCAN+rVV10 single point, 2 runs (12 atoms): 9 s (144 k-points) and 12 s (120 k-points) on 16 vCPUs (AMD EPYC).", "r²SCAN+rVV10 relaxation (12 atoms, 60 k-points, 6 steps): 9 s on 16 vCPUs (AMD EPYC).", "r²SCAN+rVV10 single point with band energies, 2 runs (12 atoms, 84 k-points): 9 s (bands at 26 k-points) and 16 s (bands at 141 k-points) on 16 vCPUs (AMD EPYC).", "r²SCAN+rVV10+SOC single point with band energies, 2 runs (12 atoms, 48 k-points): 18 s (bands at 14 k-points) and 18 s (with a search for the band edges over many further k-points) on 16 vCPUs (AMD EPYC).", "Together these used 27 vCPU-minutes."]}}